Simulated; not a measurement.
{"formula": "TiFe", "space_group": "Pm-3m", "property": "relaxed structure and ground state", "method": {"name": "OFR2", "program": "VASP 6.6.1", "in_general": "The crystal is relaxed with density functional theory in VASP, a plane-wave PAW code, using OFR2, a meta-GGA functional that takes the density's Laplacian in place of the orbitals' kinetic energy, with spin. DFT starts from a learned potential's guess (PET-MAD or PET-OMat) where that lies near the starting structure, and from the starting structure too where the guess goes far. A few collinear magnetic orders are tried wherever a moment survives, and the relaxation keeps the starting symmetry unless such an order lowers it. All this is at 0 K, for perfectly ordered crystals, without zero-point energy, spin–orbit coupling, a Hubbard U or long-range dispersion forces. VASP gives the energies, forces and stresses, and our own optimiser moves the atoms and the cell, with the stress corrected for the finite cutoff. In our tests 14 of 17 magnets with up to four atoms gave a result, for 4 to 38 core-hours each, and most larger ones hadn't after three hours on 16 CPUs. Its stress missed its energy's slope by enough to move the volumes of elemental H, Mn and Fe by 4 to 5%, and its forces on Zr were noisy by up to 0.08 eV/Å. Two elements that it doesn't take here converged in it to energies that seem too low by over 0.1 eV per atom, and a compound could do the same.", "caveats": ["In our tests this functional took one or more elements, which it isn't run on, to energies that seem too low by over 0.1 eV per atom. A compound could do the same."]}, "values": {"volume_Å3_per_atom": 12.52, "density_g_per_cm3": 6.88, "formation_energy_eV_per_atom": -0.424, "band_gap_eV": 0.0, "magnetic_order": "none"}, "structure": {"cell": {"a": 2.926}, "sites": [["Ti", "1a", 0, 0, 0], ["Fe", "1b", 0.5, 0.5, 0.5]], "relaxed_in": "OFR2", "starting_structure": "a measured one from the Crystallography Open Database", "before_relaxation": {"space_group": "Pm-3m", "cell": {"a": 2.976}, "sites": [["Ti", "1a", 0, 0, 0], ["Fe", "1b", 0.5, 0.5, 0.5]]}}, "measured": ["Measured at an unlisted temperature: a = 2.976 Å (Ray et al., Metallurgical Transactions 3, 627, 1972; COD 1522778). The relaxed volume is 5.0% smaller."], "notes_on_the_results": {"notes": ["Relaxed TiFe: space group Pm-3m, 2 atoms in the primitive cell, 12.52 Å³ per atom, 6.88 g/cm³", "Neighbours: Ti has 8 Fe at 2.53 Å and 6 Ti at 2.93 Å. Fe has 8 Ti at 2.53 Å and 6 Fe at 2.93 Å.", "Formation energy: −0.424 eV per atom, from hcp Ti (space group P6_3/mmc) and ferromagnetic bcc Fe (space group Im-3m).", "Magnetism: no moments. No lower state came from starting with parallel or opposed spins.", "Band gap (OFR2): none, so it is a metal. Its electrons could fill whole bands, but these overlap the next by at least 1.20 eV. The density of states at the Fermi level, averaged over about 0.1 eV, is 0.19 per eV per atom."]}, "run_times": {"this_calculation": ["VASP, OFR2 single point, 14 runs (light settings): from 34 s (2 atoms, 1,458 k-points) to 6.8 min (4 atoms, 1,024 k-points, spin-polarised) on 4 vCPUs (AMD EPYC), summing to 32 min.", "VASP, OFR2 single point (8 atoms, 512 k-points, spin-polarised, light settings): 2.2 min on 16 vCPUs (Intel Xeon).", "The learned potential PET-OMat, finite-difference Hessian to precondition DFT's relaxation, 2 runs (2 atoms): 8 to 10 s each on 4 vCPUs.", "VASP, OFR2 relaxation, 2 runs (2 atoms, 3 steps): 2.1 min (2,048 k-points) and 2.4 min (4,394 k-points) on 4 vCPUs (AMD EPYC).", "VASP, OFR2 single point with band energies (2 atoms, 13×13×13 k-mesh, bands at 176 k-points): 54 s on 4 vCPUs (AMD EPYC).", "Together these used 3.1 vCPU-hours."]}}